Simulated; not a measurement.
{"formula": "CaCm2H8", "space_group": "Immm", "property": "refractive index and optical absorption", "method": {"name": "r²SCAN by independent particles, moved to HSE06's gap, without excitons, local fields, phonons or spin–orbit coupling", "program": "dft", "known_error": "We have no test on magnets, and in our tests on 54 other crystals with direct gaps over 1.2 eV, it missed the refractive index measured below the gap by 3% on average."}, "notes": ["In a magnet one shift for all transitions is crude, and those within an ion's own shell, which colour many such crystals, are missing. If p, d or f levels of Cm form a band edge, spin–orbit coupling mixes them, which can shrink the spread between polarisations. r²SCAN misplaces the f levels of Cm, so the transitions from or to them are unreliable.", "Spin–orbit coupling, which is left out, narrows the band gap by an estimated 0.09 eV, and may move the onsets by as much.", "The onsets share the error of HSE06's gap. We have no test on such magnets, and in our tests on four magnetic dioxides of actinides HSE06 missed the measured gap by 0.3 eV on average.", "The remaining notes are on the crystal's structure and ground state.", "Nearly all the compounds of Cm from which the hull is built are copies of like elements' compounds, so a missing competing phase is likelier than usual.", "r²SCAN can choose the wrong magnetic order, or give one to a crystal that really has none."], "structure": {"cell": {"a": 3.798, "b": 5.228, "c": 11.352}, "sites": [["Ca", "2a", 0, 0, 0], ["Cm", "4i", 0, 0, 0.323], ["H", "4h", 0, 0.2221, 0.5], ["H", "4j", 0.5, 0, 0.1826], ["H", "8l", 0, 0.2697, 0.154]], "relaxed_in": "r²SCAN", "starting_structure": "a guess, made by putting other elements into another crystal's structure, with its cell estimated from like compounds, by learned potentials and a fit to DFT's volumes"}, "values": {"refractive_index_at_long_wavelengths": 2.76, "electronic_permittivity": 7.63, "refractive_index_at_589_nm": 3.1, "refractive_index_at_589_nm_by_polarisation": {"along a": 3.28, "along b": 3.2, "along c": 2.9}, "birefringence_at_long_wavelengths": 0.337, "birefringence_at_589_nm": 0.378, "abbe_number": null, "onset_of_direct_absorption_at_1_per_μm_eV": 1.72, "onset_above_band_gap_eV": 0.76, "onset_of_direct_absorption_at_10_per_μm_eV": 1.83, "direct_absorption_at_589_nm_per_μm": 15, "efficiency_of_an_ideal_solar_cell_0.5_μm_thick_by_direct_absorption_percent": 13.2}, "ground_state": {"method": "r²SCAN", "program": "dft", "energy_above_hull_meV_per_atom": 7, "magnetic_order": "antiferromagnetic"}, "notes_on_the_results": {"notes": ["Every transition is moved up by 0.43 eV, which makes the least direct gap 1.71 eV, as in HSE06. The band gap in HSE06 is 0.97 eV, and without phonons nothing is absorbed between the two.", "The transition across r²SCAN's least direct gap is allowed: its Kane energy 2|p|²/m is 1.94 eV, as a mean over polarisations (0.00 along a, 5.8 along b and 0.00 along c). Another strong transition lies only 0.10 eV higher, and isn't counted.", "Some polarisation reaches 1 per μm at 1.71 eV, and at 2.09 eV all of them do, a spread of 0.38 eV. By axis, it is first reached at 1.74 eV along a, 1.71 eV along b and 2.09 eV along c.", "Up to 9 eV, the mean ε₂, smoothed by 0.1 eV, has peaks of 7.9 at 3.7 eV and 6.6 at 4.9 eV.", "Light of 589 nm lies above the direct gap, so the index there is the real part of a complex one, which we haven't tested and which can change fast with the wavelength. The mean index doesn't rise from 656 nm to 486, where it is 3.33 and 2.91, so it has no Abbe number.", "Sunlight (AM1.5G) offers 50.0 mA/cm² above the band gap of 0.97 eV, of which a film 500 nm thick on a mirror, with no reflection at its front, absorbs 21.8 by direct transitions. With only the radiative loss of a perfect absorber with that gap, a film's efficiency would be 13.2%. With so indirect a gap a real film also absorbs with a phonon's help, as silicon does, and could be far more efficient.", "The remaining notes are on the crystal's structure and ground state.", "At its size, the gap in r²SCAN is typically 20 to 40% too narrow, by our tests, and can be under half the real one."]}, "run_times": {"this_property": ["HSE06 single point with band energies, 2 runs (22 atoms, 32 k-points, bands at 5 k-points, spin-polarised): 3.0 to 6.8 min each on 16 vCPUs (Intel Xeon).", "PBEsol+U single point, 2 runs (22 atoms, 18 k-points, spin-polarised): 8 to 10 s each on 4 vCPUs (Intel Xeon).", "PBEsol+U search for the lowest filling of the orbitals (22 atoms, 18 k-points, spin-polarised, light settings): 8 s on 4 vCPUs (Intel Xeon).", "r²SCAN single point with independent-particle optics, 2 runs (22 atoms, 160 k-points, spin-polarised): 12 s (1 k-point for the optics, 85 empty bands) and 7.1 min (113 empty bands, k·p interpolation between the k-points) on 16 vCPUs.", "Together these used 4.6 vCPU-hours."]}}